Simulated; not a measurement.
{"formula": "CaLaPd8B2", "space_group": "P6/mmm", "property": "orbital make-up of the electronic states", "method": {"name": "r²SCAN, with Löwdin's projections of the states", "program": "our DFT code", "known_error": "In our tests on 61 crystals, our DFT code and VASP agreed within 0.05 eV on a centre and 1 point on a share nine times in ten, but another choice of orbitals often changes a share by 10 to 60% of itself, and typically moves a centre by 0.1 eV, or by 0.3 for an early metal's d and 0.7 for a metal's p."}, "notes": ["Our DFT code projects the states on free atoms' orbitals, made orthogonal by Löwdin's method, and our own script averages over energy, so counts and shares are approximate.", "A shell's centre is the mean energy of the middle 80% of its filled states, over all its element's atoms, and its marks are the means around their 10% and 90% points. Its count includes its share of the bonds, so a formally empty shell has one too.", "Energies are from the Fermi level, and states are counted down to −12 eV, or −17 for La 5d and B 2p. A shell may have gaps between its marks, so its centre is a mean and needn't be a level. Weight in a distant band can pull a mark far out, and the centre too.", "Densities of states are of both spins, and are converged to about 5%, except beside narrow peaks and in dips. Those at the Fermi level are averaged over about 0.1 eV, so beside a steep edge they take in its tail.", "The rest of the states lies in shells that aren't named, such as most elements' outer s, or in no orbital, as between the atoms. Most metals' empty p shells aren't projected on, so their neighbours' counts and shares take in part of that weight.", "The empty d shell of Ca is projected on for the shares, and not for the counts.", "The d shells of Ca and La are wide enough to take in part of the neighbours' states, so their weight in the filled states and at the Fermi level can be too high.", "The f shell of La is empty in the free atom, so its count is mixed in from other states, and its weight in the filled states and at the Fermi level depends much on the projection."], "structure": {"cell": {"a": 5.452, "c": 7.55}, "sites": [["Ca", "1a", 0, 0, 0], ["La", "1b", 0, 0, 0.5], ["Pd", "2d", "1/3", "2/3", 0.5], ["Pd", "6i", 0.5, 0, 0.1943], ["B", "2c", "1/3", "2/3", 0]], "relaxed_in": "r²SCAN", "starting_structure": "a calculated one from the Open Quantum Materials Database"}, "values": {"filled_shells": {"La 5d": {"electrons_per_atom": 1.9, "centre_eV": -2.49, "lower_mark_eV": -4.4, "upper_mark_eV": -0.6}, "La 4f": {"electrons_per_atom": 0.2, "centre_eV": -1.94, "lower_mark_eV": -3.8, "upper_mark_eV": -0.4}, "Pd 4d": {"electrons_per_atom": 9.3, "centre_eV": -3.22, "lower_mark_eV": -5.4, "upper_mark_eV": -1.4}, "B 2p": {"electrons_per_atom": 2.4, "centre_eV": -4.67, "lower_mark_eV": -6.4, "upper_mark_eV": -1.0}}, "states_at_the_fermi_level_per_eV_per_atom": 0.22, "mean_states_per_eV_per_atom_in_ranges_from_the_fermi_level": {"−1.5 to 0 eV": 0.64, "−0.3 to 0 eV": 0.2, "0 to 0.3 eV": 0.25, "0 to 1.5 eV": 0.36}, "shares_at_the_fermi_level_percent": {"Pd 4d": 36, "B 2p": 16, "La 5d": 10, "Ca 3d": 4, "La 4f": 2, "the rest": 33}, "states_at_the_fermi_level_per_eV_per_atom_of_its_element": {"Ca 3d": 0.1, "La 5d": 0.26, "La 4f": 0.043, "Pd 4d": 0.12, "B 2p": 0.2}}, "ground_state": {"method": "r²SCAN", "program": "our DFT code", "energy_above_hull_meV_per_atom": 0, "magnetic_order": "none"}, "notes_on_the_results": {"notes": ["Within 1.5 eV of the Fermi level the density of states, per eV and atom and averaged over about 0.1 eV, is highest (1.18) at −1.15 eV. Within 1.5 eV of the Fermi level it is lowest (0.20) at −0.10 eV."]}, "run_times": {"this_property": ["Our DFT code, r²SCAN single point with density of states, 2 runs (12 atoms, 320 k-points, 1,764-point k-mesh for the density of states): 16 to 18 s each on 16 vCPUs (AMD EPYC).", "Of these, the runs added for the analysis of the shells (methods run: r²SCAN) used 4.3 vCPU-minutes.", "Of these, the runs added for the analysis of the Fermi level (methods run: r²SCAN) used 4.8 vCPU-minutes.", "A calculation may also rest on runs that weren't added for it."]}}